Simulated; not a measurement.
{"title": "NH₃(g) → NH₂* + H*, at an adatom and the nearest rest atom (bare Al and bare N) on AlN(000-1)-2×2 with Al adatoms", "sort": "dissociative adsorption", "process": "epitaxy on AlN from the vapour, or its doping, pretreatment or contamination", "equation": "NH₃(g) → NH₂* + H*", "surface": "AlN(000-1)-2×2 with Al adatoms: the face that ends in N, with one adatom over a hollow and one rest atom in each 2×2 unit. It is clean. The site is an adatom and the nearest rest atom (Al and N), which are bare. In the equation, * marks a group on the surface.", "molecules": ["ammonia"], "series": [{"series": "dissociative adsorption, as the crystal changes (reaction: NH₃(g) → NH₂* + H*; face: (000-1)-2×2 with metal adatoms; cover of the other sites: none; site: an adatom and the nearest rest atom)", "what_changes": "the crystal", "here": "AlN, at an adatom and the nearest rest atom (bare Al and bare N)"}, {"series": "dissociative adsorption, as the face changes (reaction: NH₃(g) → NH₂* + H*; crystal: AlN; cover of the other sites: none)", "what_changes": "the face", "here": "(000-1)-2×2 with metal adatoms, at an adatom and the nearest rest atom (bare Al and bare N)"}, {"series": "dissociative adsorption, as the reaction changes (crystal: AlN; face: (000-1)-2×2 with metal adatoms; cover of the other sites: none; at an adatom and the nearest rest atom (bare Al and bare N))", "what_changes": "the reaction", "here": "NH₃(g) → NH₂* + H*"}], "method": {"slab": "The slab has 8 atomic layers, and was built at the bulk's r²SCAN+rVV10 lattice constants. Its lowest two layers are held, as is the underside's ending of H on three dangling bonds in four and NH₃ on the fourth. The top's reconstruction and cover were chosen, and weren't tested against others. For this record DFT relaxed all but the 45 held atoms of the slab's 120 (Al₅₁N₅₁H₁₈), in a periodic cell of 10.75 by 10.75 Å at 120° (1.00 nm²) that is 27.5 Å high.", "dft": "Plane-wave PAW DFT in our DFT code, with a cutoff of 510 eV (around which the plane waves fade out), a 2×2 mesh of k-points shifted from Γ by 0.5 and 0.5 of a step, Gaussian smearing of 0.02 eV and a dipole correction. Each gas is one molecule in a box, at the same cutoff. Structures were converged on r²SCAN+rVV10's own forces, to 0.03 eV/Å unless a doubt says otherwise, by our optimiser, in which a learned potential only chooses the next point. Each energy is then a single point with a search for lower electronic states, magnetic ones included. The values in HSE06-D3(BJ), rev-vdW-DF2, RPBE and ωB97M-V are such single points on r²SCAN+rVV10's structures, and not those methods' own minima or saddles. RPBE has no dispersion term, so can put a state that dispersion binds, as it does a large adsorbed molecule, far too high.", "search": "Paths were searched with the potential PET-MAD (PET-MAD-S 1.6, learned from r²SCAN without spin), with D3(BJ) added. From 2 choices of reacting atoms it relaxed 96 poses with the bonds half made, tried to climb from 4 of them to saddles, and drove the bonds from 10 other starts, and found 9 paths, repeats included. The choices were of these sorts: NH₂ goes to the Al adatom and H to the N rest atom; NH₂ goes to the N rest atom and H to the Al adatom. One of the lowest paths was then tried in DFT. Each saddle has a negative curvature in DFT, and was followed down on both sides. A lower path, or another reaction altogether, may exist. Any barrier between the gas and the path's start wasn't searched for in DFT.", "zero_point_terms": "They are harmonic, from the vibrations of 12 atoms at and around the reacting bonds, with all the others held. Each is for r²SCAN+rVV10's own states, and needn't suit a method whose value is between others.", "warnings": "The optimiser's points go through the program's interface for dynamics, which can warn of a trajectory's energy whenever the search jumps to an unrelated structure. A real change of electronic state at a given structure shows against its single point, and is then listed as a doubt."}, "known_errors": ["This sort of step missed our check against measurements. Against 3 measured activation energies of hydrides' and HCl's sticking on Si(001) and Ge(001), with zero-point terms added and the lowest of our mechanisms for each, r²SCAN+rVV10 was off by 0.33 eV on average (98% of their mean size), and too low in each. On the same structures the error was 0.26 eV (77%) in HSE06-D3(BJ), 0.21 eV (62%) in rev-vdW-DF2, 0.19 eV (57%) in RPBE. An apparent activation energy of sticking is only a rough measure of the saddle's energy from the gas.", "In 94 random steps of this kind, a second search with two to four times the tries found a path more than 0.1 eV lower, or one with no barrier, in 6, where barriers averaged 1.0 eV. Six slower ones hadn't ended, and neither search can find a mechanism that wasn't among its routes.", "On our structures, mostly of non-metals, VASP's single points repeated 133 of r²SCAN+rVV10's barriers to 0.008 eV on average (1% of their mean size), and 159 reaction energies to 0.012 eV (1%). A finer k-mesh moved such values by under 0.01 eV on average (under 1%), and by 0.17 eV at most.", "Energies are electronic ones, extrapolated to no smearing, with no zero-point, thermal or entropy terms and no spin–orbit coupling. They hold for this slab and coverage, and the slab's size wasn't varied for this case."], "reacting_bonds": {"site_and_mechanism": "NH₂ goes to the Al adatom and H to the N rest atom", "bonds_to_form": ["N121–Al119", "H122–N4"], "bonds_to_break": ["N121–H122"]}, "outcome": "One saddle was found on the path.", "values": [{"quantity": "barrier", "definition": "The energy of the saddle less that of the path's start.", "eV": {"r²SCAN+rVV10": 0.4, "HSE06-D3(BJ)": 0.38, "rev-vdW-DF2": 0.29, "RPBE": 0.43, "ωB97M-V": 0.49}, "agreement": "The slab's 4 methods with dispersion span 0.20 eV, or 50% of r²SCAN+rVV10's value.", "zero_point_term_to_add_eV": {"r²SCAN+rVV10": -0.14}}, {"quantity": "saddle's energy from the gas", "definition": "The energy of the saddle less that of the reactants apart. It's negative where the saddle lies below the gas's level.", "eV": {"r²SCAN+rVV10": -1.5, "HSE06-D3(BJ)": -1.52, "rev-vdW-DF2": -1.42, "RPBE": -0.99, "ωB97M-V": -1.4}, "agreement": "The slab's 4 methods with dispersion agree on the sign, and span 0.12 eV, or 8% of r²SCAN+rVV10's value. RPBE, without dispersion, has the same sign as r²SCAN+rVV10.", "zero_point_term_to_add_eV": {"r²SCAN+rVV10": -0.02}}, {"quantity": "reverse barrier", "definition": "The energy of the saddle less that of the path's end.", "eV": {"r²SCAN+rVV10": 1.67, "HSE06-D3(BJ)": 1.72, "rev-vdW-DF2": 1.54, "RPBE": 1.74, "ωB97M-V": 1.86}, "agreement": "The slab's 4 methods with dispersion span 0.32 eV, or 19% of r²SCAN+rVV10's value.", "zero_point_term_to_add_eV": {"r²SCAN+rVV10": -0.07}}, {"quantity": "adsorption energy", "definition": "The energy of the path's start less that of the reactants apart. It's negative where the gas binds, before it reacts. Only places near the reacting sites were searched.", "eV": {"r²SCAN+rVV10": -1.9, "HSE06-D3(BJ)": -1.91, "rev-vdW-DF2": -1.71, "RPBE": -1.43, "ωB97M-V": -1.9}, "agreement": "The slab's 4 methods with dispersion agree on the sign, and span 0.20 eV, or 11% of r²SCAN+rVV10's value. RPBE, without dispersion, has the same sign as r²SCAN+rVV10.", "zero_point_term_to_add_eV": {"r²SCAN+rVV10": 0.13}}, {"quantity": "reaction energy", "definition": "The energy of the path's end less that of the reactants apart. It's negative where the step releases energy. The product is the minimum in which this path ends, and may not be the lowest.", "eV": {"r²SCAN+rVV10": -3.17, "HSE06-D3(BJ)": -3.24, "rev-vdW-DF2": -2.95, "RPBE": -2.73, "ωB97M-V": -3.27}, "agreement": "The slab's 4 methods with dispersion agree on the sign, and span 0.32 eV, or 10% of r²SCAN+rVV10's value. RPBE, without dispersion, has the same sign as r²SCAN+rVV10.", "zero_point_term_to_add_eV": {"r²SCAN+rVV10": 0.05}}], "rate_constants": {"about": "log₁₀ of rates in s⁻¹ over one saddle at one site, by harmonic transition-state theory. Each takes its method's energies, and r²SCAN+rVV10's quantum vibrations of the atoms that the zero-point terms cover, with those under 50 cm⁻¹ raised to that. The spread is that of the methods with dispersion. It isn't the whole error, since tunnelling, other paths, anharmonic motion and the other atoms' entropy are left out. None is given where a barrier is too low for the theory, or from a molecule that the method binds by under 3kT. They haven't been checked against measurements, and aren't rates of growth or etching.", "tables": [{"of": "From the path's start over the saddle. The molecule can desorb instead, so this doesn't rank gases by how readily they react.", "rates": [{"celsius": 1100, "log10_per_second": {"r²SCAN+rVV10": 10.6, "HSE06-D3(BJ)": 10.6, "rev-vdW-DF2": 11.0, "RPBE": 10.5, "ωB97M-V": 10.2}, "spread_in_decades": 0.8}, {"celsius": 1350, "log10_per_second": {"r²SCAN+rVV10": 10.8, "HSE06-D3(BJ)": 10.8, "rev-vdW-DF2": 11.1, "RPBE": 10.7, "ωB97M-V": 10.5}, "spread_in_decades": 0.6}, {"celsius": 1600, "log10_per_second": {"r²SCAN+rVV10": 10.9, "HSE06-D3(BJ)": 10.9, "rev-vdW-DF2": 11.2, "RPBE": 10.8, "ωB97M-V": 10.6}, "spread_in_decades": 0.6}]}, {"of": "Backwards from the path's end over the saddle.", "rates": [{"celsius": 1100, "log10_per_second": {"r²SCAN+rVV10": 6.0, "HSE06-D3(BJ)": 5.9, "rev-vdW-DF2": 6.5, "RPBE": 5.8, "ωB97M-V": 5.3}, "spread_in_decades": 1.2}, {"celsius": 1350, "log10_per_second": {"r²SCAN+rVV10": 6.9, "HSE06-D3(BJ)": 6.8, "rev-vdW-DF2": 7.4, "RPBE": 6.7, "ωB97M-V": 6.3}, "spread_in_decades": 1.1}, {"celsius": 1600, "log10_per_second": {"r²SCAN+rVV10": 7.6, "HSE06-D3(BJ)": 7.5, "rev-vdW-DF2": 8.0, "RPBE": 7.4, "ωB97M-V": 7.1}, "spread_in_decades": 0.9}]}]}, "states": {"about": "All of these are r²SCAN+rVV10's, unless a key names another method. An atom's number is its place in the cell, and a bonded neighbour is any atom within about 1.3 times the sum of the covalent radii, which at a saddle can be a mere contact. Energies count from the surface before the step, with any arriving gas far away. An imaginary wavenumber is from DFT's curvature along a direction that the optimiser's model gave, so its size is a lower limit. Stiff vibrations are the harmonic ones above 1300 cm⁻¹, of the atoms around the reacting bonds alone. A slab's gap and edges are those of the whole thin slab at its k-points, surface states and underside included, so they aren't the material's own. Those points omit Γ, so they can overstate even the slab's gap, and serve only to compare states. Where a molecule has no bound empty level, its LUMO is a state of its box. The dipole is the whole cell's, and is positive where its positive end is on top.", "in_order": [{"state": "the surface before the step", "is": "a minimum", "bonded_neighbours_Å": {"N4": "Al16 1.78, Al18 1.78, Al13 1.78", "Al119": "N10 1.86, N5 1.86, N8 1.86"}, "bader_charges_e": {"N4": -2.45, "Al119": 2.3}, "gap_eV": {"r²SCAN+rVV10": 1.77, "HSE06-D3(BJ)": 2.37}, "band_edges_from_the_vacuum_eV": {"r²SCAN+rVV10": {"highest_filled": -4.38, "lowest_empty": -2.61}, "HSE06-D3(BJ)": {"highest_filled": -4.71, "lowest_empty": -2.34}}, "dipole_e_Å": 0.97}, {"state": "the arriving gas", "is": "a molecule of NH₃", "lengths_Å": {"N121–H122": 1.01}, "stiff_vibrations_per_cm": [1670, 1671, 3473, 3592, 3595], "bonded_neighbours_Å": {"N121": "H122 1.01, H123 1.01, H124 1.01", "H122": "N121 1.01"}, "bader_charges_e": {"N121": -1.05, "H122": 0.35}, "homo_lumo_gap_eV": {"r²SCAN+rVV10": 6.23, "HSE06-D3(BJ)": 6.76}}, {"state": "the path's start", "is": "a minimum", "energy_eV": -1.9, "lengths_Å": {"N121–Al119": 1.97, "H122–N4": 3.91, "N121–H122": 1.02}, "stiff_vibrations_per_cm": [1637, 1642, 3432, 3541, 3559], "bonded_neighbours_Å": {"N4": "Al13 1.78, Al16 1.78, Al18 1.79", "Al119": "N10 1.87, N8 1.88, N5 1.88, N121 1.97", "N121": "H124 1.02, H123 1.02, H122 1.02, Al119 1.97", "H122": "N121 1.02"}, "bader_charges_e": {"N4": -2.45, "Al119": 2.48, "N121": -1.27, "H122": 0.43, "sum over the atoms from the gas": 0.02}, "gap_eV": {"r²SCAN+rVV10": 1.56, "HSE06-D3(BJ)": 2.14}, "dipole_e_Å": 1.71}, {"state": "the saddle", "is": "a saddle", "energy_eV": -1.5, "lengths_Å": {"N121–Al119": 1.96, "H122–N4": 1.46, "N121–H122": 1.3}, "angles_deg": {"H122–N121–Al119": 98, "N121–H122–N4": 167}, "imaginary_wavenumber_per_cm": 1265, "stiff_vibrations_per_cm": [1498, 1522, 1589, 3458, 3545], "bonded_neighbours_Å": {"N4": "Al16 1.83, Al13 1.83, Al18 1.84", "Al119": "N5 1.90, N8 1.90, N121 1.96, N10 1.99", "N121": "H123 1.02, H124 1.02, H122 1.30, Al119 1.96", "H122": "N121 1.30"}, "bader_charges_e": {"N4": -2.33, "Al119": 2.44, "N121": -1.37, "H122": 0.48, "sum over the atoms from the gas": -0.16}, "gap_eV": {"r²SCAN+rVV10": 1.7, "HSE06-D3(BJ)": 2.32}, "dipole_e_Å": 1.16}, {"state": "the path's end", "is": "a minimum", "energy_eV": -3.17, "lengths_Å": {"N121–Al119": 1.79, "H122–N4": 1.02, "N121–H122": 3.87}, "stiff_vibrations_per_cm": [1561, 3446, 3557, 3640], "bonded_neighbours_Å": {"N4": "H122 1.02, Al16 1.86, Al13 1.86, Al18 1.89", "Al119": "N121 1.79, N10 1.97, N5 1.99, N8 1.99", "N121": "H124 1.01, H123 1.01, Al119 1.79", "H122": "N4 1.02"}, "bader_charges_e": {"N4": -2.07, "Al119": 2.5, "N121": -1.56, "H122": 0.37, "sum over the atoms from the gas": -0.47}, "gap_eV": {"r²SCAN+rVV10": 1.74, "HSE06-D3(BJ)": 2.41}, "dipole_e_Å": 0.76}]}, "structures": {"about": "Positions in Å of the reacting groups and the atoms that hold them, with the vacuum along +z. The slab is periodic in its plane, so two bonded atoms may be printed a cell apart. The minima and saddles are r²SCAN+rVV10's.", "the path's start": "N4 4.47 1.56 16.26; N5 1.85 3.21 16.43; N8 4.36 4.66 16.43; N10 1.86 6.10 16.44; Al13 3.64 0.10 15.68; Al16 6.15 1.55 15.68; Al18 3.63 3.02 15.67; Al119 2.69 4.65 17.29; N121 2.78 4.43 19.25; H122 3.29 3.57 19.41; H123 1.86 4.33 19.66; H124 3.27 5.19 19.71", "the saddle": "N4 4.43 1.64 16.38; N5 1.86 3.18 16.32; N8 4.38 4.64 16.32; N10 1.89 6.04 16.51; Al13 3.63 0.12 15.72; Al16 6.14 1.57 15.72; Al18 3.61 3.06 15.55; Al119 2.80 4.47 17.35; N121 3.58 3.11 18.53; H122 4.04 2.31 17.60; H123 2.96 2.55 19.10; H124 4.38 3.38 19.10", "the path's end": "N4 4.47 1.57 16.26; N5 1.86 3.21 16.42; N8 4.36 4.65 16.42; N10 1.86 6.09 16.43; Al13 3.60 0.05 15.65; Al16 6.22 1.56 15.65; Al18 3.57 3.12 15.66; Al119 2.69 4.65 17.50; N121 2.79 4.46 19.27; H122 4.45 1.60 17.28; H123 1.99 4.20 19.82; H124 3.39 5.04 19.84"}, "run_times": ["relaxations with the learned potential PET-MAD and D3(BJ) (120 atoms): 26 s on 8 vCPUs (Intel Xeon).", "search for the step's paths with the learned potential PET-MAD and D3(BJ) (124 atoms): 2,348 s on 16 vCPUs (AMD EPYC).", "r²SCAN+rVV10 relaxation in our DFT code, with the learned potential PET-MAD choosing the steps, 2 runs (120 to 124 atoms): 33 to 45 s each on 16 vCPUs (AMD EPYC).", "r²SCAN+rVV10 single point in our DFT code, with a search for lower electronic states, 5 runs (120 to 124 atoms): 56 to 165 s each on 16 vCPUs (AMD EPYC, Intel Xeon, Intel Xeon 6975P-C).", "r²SCAN+rVV10 relaxation of a molecule in our DFT code, with the learned potential PET-MAD choosing the steps (4 atoms): 12 s on 8 vCPUs (AMD EPYC).", "r²SCAN+rVV10 single point of a molecule in our DFT code, with a search for lower electronic states (4 atoms): 13 s on 8 vCPUs (AMD EPYC).", "r²SCAN+rVV10 search for saddles and their ends in our DFT code, with the learned potential PET-MAD choosing the steps (124 atoms): 682 s on 16 vCPUs (Intel Xeon).", "rev-vdW-DF2 single point of a molecule in our DFT code, with a search for lower electronic states (4 atoms): 10 s on 8 vCPUs (AMD EPYC).", "RPBE single point of a molecule in our DFT code, with a search for lower electronic states (4 atoms): 6 s on 8 vCPUs (AMD EPYC).", "HSE06-D3(BJ) single point of a molecule in our DFT code, with a search for lower electronic states (4 atoms): 11 s on 8 vCPUs (AMD EPYC).", "ωB97M-V single point of a molecule in our DFT code, with a search for lower electronic states (4 atoms): 32 s on 8 vCPUs (AMD EPYC).", "rev-vdW-DF2 single point in our DFT code, with a search for lower electronic states (120 atoms): 41 s on 16 vCPUs (AMD EPYC).", "RPBE single point in our DFT code, with a search for lower electronic states (120 atoms): 44 s on 16 vCPUs (AMD EPYC).", "HSE06-D3(BJ) single point in our DFT code, with a search for lower electronic states (120 atoms): 15 s on one H200.", "ωB97M-V single point in our DFT code, with a search for lower electronic states (120 atoms): 41 s on one H200.", "rev-vdW-DF2 single points on 3 structures in our DFT code, with a search for lower electronic states (124 atoms): 460 s on 16 vCPUs (Intel Xeon).", "RPBE single points on 3 structures in our DFT code, with a search for lower electronic states (124 atoms): 404 s on 16 vCPUs (Intel Xeon).", "HSE06-D3(BJ) single points on 3 structures in our DFT code, with a search for lower electronic states (124 atoms): 75 s on one H100.", "ωB97M-V single points on 3 structures in our DFT code, with a search for lower electronic states (124 atoms): 110 s on one H100.", "r²SCAN+rVV10 force constants by finite differences in our DFT code, 4 runs (120 to 124 atoms): 282 to 1,620 s each on 16 vCPUs (AMD EPYC, Intel Xeon).", "r²SCAN+rVV10 force constants by finite differences in our DFT code (4 atoms): 40 s on 8 vCPUs (AMD EPYC)."]}